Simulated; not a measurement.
{"formula": "Y2Zr2O7", "space_group": "C2/m", "property": "relaxed structure and formation energy", "method": {"name": "r²SCAN", "program": "dft", "known_error": "On oxides and halides in our tests, it missed measured formation enthalpies by 0.07 eV per atom and volumes by 1% on average. Its competing phases and elements may have used any of our builds. Put on one zero, their energies agreed within 0.13 meV per atom in nine of ten, but about one magnetic run in fifty ended in another state."}, "notes": ["A learned potential took the relaxation's first steps, and DFT finished it. No distortion of lower symmetry was looked for, except any that an order of spins or orbitals brings, so the crystal may be unstable against one.", "The hull is built from a list of measured and predicted phases of these elements, in the same method. Most of those were relaxed by a learned potential and then loosely by DFT, which in a few left the potential's cell as it was.", "In our tests the cohesive energies of 22 transition metals missed by 0.4 eV per atom on average, and a compound carries its elements' errors in proportion.", "A label such as O1 counts that element's sites, in the structure's order.", "The formation energy is relative to hcp Y (ferromagnetic in r²SCAN, unlike the real metal; the moments lower that metal by about 40 meV per Y atom), ω-Zr (lower in r²SCAN than its usual form) and O₂ molecules.", "The relaxed crystal is itself among the listed phases, one from the Materials Project.", "The gap in r²SCAN is typically 20 to 30% too narrow, by our tests."], "structure": {"cell": {"a": 6.941, "b": 9.44, "c": 5.564, "beta": 99.84}, "sites": [["Y", "4g", 0, 0.3087, 0], ["Zr", "4i", 0.2569, 0, 0.4007], ["O", "2c", 0, 0, 0.5], ["O", "4i", 0.442, 0, 0.7315], ["O", "8j", 0.2328, 0.1742, 0.2009]], "relaxed_in": "r²SCAN", "before_relaxation": {"source": "a calculated one from the Materials Project", "space_group": "C2/m", "cell": {"a": 6.979, "b": 9.627, "c": 5.628, "beta": 100.35}, "sites": [["Y", "4g", 0, 0.3101, 0], ["Zr", "4i", 0.2566, 0, 0.3971], ["O", "2c", 0, 0, 0.5], ["O", "4i", 0.4422, 0, 0.7307], ["O", "8j", 0.231, 0.1733, 0.1973]]}}, "values": {"formation_energy_eV_per_atom": -3.707, "energy_above_hull_meV_per_atom": 127, "cohesive_energy_eV_per_atom": 7.3, "band_gap_eV": 4.96, "gap_is_direct": false, "least_direct_gap_eV": 5.0, "density_g_per_cm3": 4.37, "volume_Å3_per_atom": 16.33, "magnetic_order": "none", "dimensions_of_bonding": 3, "is_polar": false, "nearest_neighbours_Å": {"Zr–O": 1.95, "Y–O": 2.2}, "neighbours": {"Y": "6 O (2 at 2.20 and 4 at 2.33 Å)", "Zr": "5 O (4 at 1.95 to 2.06 and 1 at 2.33 Å) [ZrO₅ trigonal bipyramid]", "O1": "2 Zr at 1.95 Å (180° apart)", "O2": "2 Zr at 2.06 and 2.33 Å and 2 Y at 2.33 Å", "O3": "1 Zr at 1.98 Å and 2 Y at 2.20 and 2.33 Å"}, "shortest_distances_of_other_pairs_Å": {"Zr–Zr": 3.37, "Y–Zr": 3.52, "Y–Y": 3.61}, "lowest_mixture_of_other_formulas": [{"formula": "Y4Zr3O12", "space_group": "P-1", "share_of_atoms": 0.691, "formation_energy_eV_per_atom": -3.844, "structure_is_from": "the Materials Project"}, {"formula": "Y2Zr4O11", "space_group": "Cm", "share_of_atoms": 0.309, "formation_energy_eV_per_atom": -3.811, "structure_is_from": "our own calculations"}], "energy_above_that_mixture_meV_per_atom": 127}, "measured": ["Measured on Y2Zr2O7 (Fm-3m): formation enthalpy -985.18 kcal/mol (298 K)."], "notes_on_the_results": {"notes": ["Through its 6 O, Y shares edges with 3 Y and 2 Zr, and corners with 4 Zr. Through its 5 O, Zr shares edges with 2 Y and 1 Zr, and corners with 4 Y and 1 Zr (Zr–O–Zr 180°).", "Another structure of this formula, one from the Materials Project in space group Fd-3m, lies 73 meV per atom below the crystal. That structure has a formation energy of −3.779 eV per atom and 13.1 Å³ per atom, and is listed with 22 atoms in its primitive cell. On its own mesh of k-points, that structure's gap is 3.4 eV in r²SCAN.", "No moments survive from a start with parallel spins.", "The band gap is indirect, from the zone-boundary point k = (0, 1, 0.5) to Γ. The least direct gap lies at Γ. Here k is in the reciprocal axes of the conventional cell."]}, "run_times": {"relaxation_and_ground_state": ["The learned potential PET-MAD, first guess at the structure, which DFT may not use (11 atoms): 21 s on 4 vCPUs (AMD EPYC).", "r²SCAN single point, 2 runs (11 atoms): 9 s (60 k-points, spin-polarised) and 10 s (240 k-points) on 4 vCPUs (AMD EPYC).", "r²SCAN relaxation (11 atoms, 60 k-points, 5 steps): 11 s on 4 vCPUs (AMD EPYC).", "r²SCAN single point with band energies (11 atoms, 60 k-points, bands at 117 k-points): 11 s on 16 vCPUs (AMD EPYC).", "r²SCAN single point with band energies (11 atoms, 60 k-points, bands at 35 k-points): 10 s on 4 vCPUs (AMD EPYC).", "Together these used 7.0 vCPU-minutes."]}}